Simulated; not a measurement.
{"formula": "V2WO6", "space_group": "P4_2/mnm", "property": "refractive index and optical absorption", "method": {"name": "r²SCAN+U by independent particles, moved to HSE06's gap, without excitons, local fields, phonons or spin–orbit coupling", "program": "dft", "known_error": "We have no test on magnets, and in our tests on 54 other crystals with direct gaps over 1.2 eV, it missed the refractive index measured below the gap by 3% on average."}, "notes": ["HSE06 can hold up moments and open a false gap in a compound that is really a metal, as many with one d electron or a mixed valence are.", "The onsets share the error of HSE06's gap. In our tests on seven magnetic oxides of Ti or V, HSE06's gap was 0.9 to 2.2 eV wider than the measured one.", "The remaining notes are on the crystal's structure and ground state.", "In our tests on oxides, the gap in r²SCAN with a U missed measured ones by 0.5 eV on average, and was about as often too wide as too narrow.", "r²SCAN+U can choose the wrong magnetic order, or give one to a crystal that really has none."], "caution": "Some of these results are doubtful; see the notes after them.", "values": {"refractive_index_at_long_wavelengths": 2.49, "electronic_permittivity": 6.2, "refractive_index_at_589_nm": 2.78, "refractive_index_at_589_nm_by_polarisation": {"across c": 2.84, "along c": 2.65}, "birefringence_at_long_wavelengths": 0.026, "birefringence_at_589_nm": 0.181, "abbe_number": null, "onset_of_direct_absorption_at_1_per_μm_eV": 2.33, "onset_above_band_gap_eV": 0.13, "onset_of_direct_absorption_at_10_per_μm_eV": 2.53, "direct_absorption_at_589_nm_per_μm": 0, "efficiency_of_an_ideal_solar_cell_0.5_μm_thick_by_direct_absorption_percent": 15.1}, "structure": {"cell": {"a": 4.627, "c": 8.962}, "sites": [["V", "4e", 0, 0, 0.3346], ["W", "2a", 0, 0, 0], ["O", "4f", 0.2924, 0.2924, 0], ["O", "8j", 0.3025, 0.3025, 0.3408]], "relaxed_in": "r²SCAN+U (U = 1 eV on V and 3 eV on W)", "starting_structure": "a measured one from the Crystallography Open Database"}, "ground_state": {"method": "r²SCAN+U", "program": "dft", "energy_above_hull_meV_per_atom": 0, "magnetic_order": "antiferromagnetic"}, "notes_on_the_results": {"notes": ["Every transition is moved up by 1.28 eV, which makes the least direct gap 2.26 eV, as in HSE06. The band gap in HSE06 is 2.20 eV, and without phonons nothing is absorbed between the two.", "The transition across r²SCAN+U's least direct gap, at Z, is forbidden or nearly so: its Kane energy 2|p|²/m is under 0.01 eV. The first transition at that point whose mean Kane energy is 1 eV or more lies 2.43 eV higher.", "Some polarisation reaches 1 per μm at 2.32 eV, and at 2.69 eV all of them do, a spread of 0.37 eV. By axis, it is first reached at 2.32 eV across c and 2.69 eV along c.", "Up to 9 eV, the mean ε₂, smoothed, has peaks of 4.4 at 2.9 eV, 5.4 at 3.5 eV and 7.7 at 5.9 eV.", "The mean index rises by 0.4662 from 656 to 486 nm, for an Abbe number of 3.8, which doesn't count, since the crystal absorbs at or near those wavelengths.", "Sunlight (AM1.5G) offers 10.5 mA/cm² above the band gap of 2.20 eV, of which a film 500 nm thick on a mirror, with no reflection at its front, absorbs 8.6. With only the radiative loss of a perfect absorber with that gap, a film's efficiency would be 15.1%. That is as uncertain as the absorption near the edge.", "The shift exceeds the gap that it corrects, so the strength of the absorption near the edge is uncertain. Where that absorption is strong, the index is uncertain too, even at long wavelengths. In a magnet one shift for all transitions is crude, and those within an ion's own shell, which colour many such crystals, are missing. If p, d or f levels of W form a band edge, spin–orbit coupling mixes them, which can brighten a weak or forbidden transition, though not one that parity forbids, and can shrink the spread between polarisations.", "The remaining notes are on the crystal's structure and ground state.", "One compound that might be among its lowest competing phases, W₂₅O₇₃ (from the Materials Project, space group P2/c, with 196 atoms in its primitive cell), went uncalculated, so the energy above the hull may be too low."]}, "run_times": {"this_property": ["HSE06 single point with band energies (18 atoms, 75 k-points, bands at 3 k-points, spin-polarised): 3.1 min on 16 vCPUs (AMD EPYC).", "r²SCAN+U single point with independent-particle optics, 2 runs (18 atoms, 192 k-points, spin-polarised): 70 s (1 k-point for the optics, 53 empty bands) and 18 min (76 empty bands) on 4 vCPUs (AMD EPYC).", "Together these used 2.1 vCPU-hours."]}}